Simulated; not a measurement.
{"formula": "RbPbAlTe3", "space_group": "Cmcm", "property": "electric field gradients and quadrupole couplings", "method": {"name": "r²SCAN+rVV10", "program": "dft", "known_error": "In our tests on 74 crystals, 83 quadrupole couplings of various elements lay typically 10% from the measured ones, and within 25% four times in five, though small ones can be far off."}, "notes": ["The gradients are for atoms at rest. Vzz is the tensor's principal value of largest size. A coupling is the size of eQVzz/h, for the isotope's tabulated quadrupole moment Q (Stone, IAEA, INDC(NDS)-0833, 2021). A site's number counts its element's sites in the structure's order.", "Spin–orbit coupling is left out, which can move the gradients at and beside Pb and Te. In our tests it moved some heavy elements' by next to nothing, and Bi's in Bi₂Se₃ by over half.", "We haven't compared a gradient at Pb with measurement, so the known error doesn't cover it.", "The remaining notes are on the crystal's structure and ground state.", "Without spin–orbit coupling, the gap in r²SCAN+rVV10 of a compound of Pb, Bi or Po can be far wider than the real one, as it is in PbTe and Bi₂Te₃.", "With spin–orbit coupling a gap in r²SCAN+rVV10 is usually too narrow, so it needn't be nearer the real one than the gap without."], "structure": {"cell": {"a": 4.44, "b": 16.053, "c": 12.272}, "sites": [["Rb", "4c", 0, 0.2627, 0.25], ["Pb", "4a", 0, 0, 0], ["Al", "4c", 0, 0.5505, 0.25], ["Te", "4c", 0, 0.9467, 0.25], ["Te", "8f", 0, 0.3639, 0.5717]], "relaxed_in": "r²SCAN+rVV10", "starting_structure": "a calculated one from the Open Quantum Materials Database"}, "values": {"sites": {"Rb": {"Vzz_1e21_V_per_m2": 0.32, "asymmetry": 0.22, "isotope": "87Rb", "quadrupole_coupling_size_MHz": 1.05, "highest_NQR_line_MHz": 0.528}, "Pb": {"Vzz_1e21_V_per_m2": 10.9, "asymmetry": 0.06}, "Al": {"Vzz_1e21_V_per_m2": -2.45, "asymmetry": 0.4, "Vzz_axis": "along c", "isotope": "27Al", "quadrupole_coupling_size_MHz": 8.67, "highest_NQR_line_MHz": 2.53}, "Te1": {"Vzz_1e21_V_per_m2": 16.4, "asymmetry": 0.47}, "Te2": {"Vzz_1e21_V_per_m2": 19.5, "asymmetry": 0.42}}}, "ground_state": {"method": "r²SCAN+rVV10", "program": "dft", "energy_above_hull_meV_per_atom": 41, "magnetic_order": "none"}, "notes_on_the_results": {"notes": ["By Löwdin's projections, Al's p orbital along the axis of Vzz holds 0.64 electrons, and the two across it 0.60 each on average. These counts move charge from anions to cations, so they compare only between sites with like neighbours, and to about 0.03 electron. In our tests an imbalance of under 0.2 electron followed the gradient poorly."]}, "run_times": {"this_property": ["r²SCAN+rVV10 single point with electric field gradients (12 atoms, 96 k-points): 39 s on 4 vCPUs (Intel Xeon).", "r²SCAN+rVV10 single point (12 atoms, 96 k-points): 53 s on 4 vCPUs (Intel Xeon).", "Together these used 6.1 vCPU-minutes."]}}